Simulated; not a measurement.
{"formula": "ZnSb2H4F16", "space_group": "P-1", "property": "spin–orbit splittings at the band edges", "method": {"name": "r²SCAN with spin–orbit coupling", "program": "dft", "known_error": "In our tests on 11 semiconductors with no atom heavier than tellurium, r²SCAN's split-off energies were typically 5% under the measured ones (in Carrier and Wei, arXiv:cond-mat/0403409), while its gaps are usually too narrow, and its spin splittings have had only one test against measurement (Sakano et al., arXiv:1205.3005)."}, "notes": ["The bands, and so the gap, were made self-consistent with spin–orbit coupling, with no atom moved.", "The crystal has an inversion, which with time reversal keeps every level twofold, so no band's spins are split.", "Coordinates of k are in the reciprocal axes of the conventional cell.", "The remaining notes are on the crystal's structure and ground state.", "The gap of a halide in r²SCAN+rVV10 is typically 25 to 35% too narrow, by our tests."], "values": {"r²SCAN_gap_without_the_coupling_eV": 5.5, "r²SCAN_gap_with_the_coupling_eV": 5.5, "valence_top_at": "zone-boundary point k = (0.5, 0.5, −0.5)", "conduction_bottom_at": "Γ", "valence_spin_splitting_meV": 0, "valence_spin_splitting_coefficient_α_eV_Å": 0, "conduction_spin_splitting_meV": 0, "conduction_spin_splitting_coefficient_α_eV_Å": 0}, "structure": {"cell": {"a": 4.983, "b": 5.897, "c": 8.991, "alpha": 96.24, "beta": 94.58, "gamma": 91.13}, "sites": [["Zn", "1a", 0, 0, 0], ["Sb", "2i", 0.4517, 0.6902, 0.7432], ["H", "2i", 0.028, 0.7643, 0.4632], ["H", "2i", 0.0819, 0.792, 0.2396], ["F", "2i", 0.0591, 0.1832, 0.6249], ["F", "2i", 0.1553, 0.7889, 0.1412], ["F", "2i", 0.1225, 0.6727, 0.6178], ["F", "2i", 0.2253, 0.2611, 0.1204], ["F", "2i", 0.3054, 0.9461, 0.8645], ["F", "2i", 0.3019, 0.5039, 0.8713], ["F", "2i", 0.3976, 0.5592, 0.3628], ["F", "2i", 0.405, 0.1016, 0.3727]], "relaxed_in": "r²SCAN+rVV10", "starting_structure": "a guess, made by putting other elements into another crystal's structure, and relaxing or resizing it with learned potentials"}, "ground_state": {"method": "r²SCAN+rVV10", "program": "dft", "energy_above_hull_meV_per_atom": 0, "magnetic_order": "none"}, "notes_on_the_results": {"notes": ["Without the coupling, neither edge is a threefold level that lies clear of the other bands, so no split-off energy is given."]}, "run_times": {"this_property": ["r²SCAN single point (23 atoms, 36 k-points): 8 s on 4 vCPUs (AMD EPYC).", "r²SCAN single point (23 atoms, 168 k-points): 11 s on 16 vCPUs (AMD EPYC).", "r²SCAN single point with band energies, 2 runs (23 atoms, 36 k-points): 6 s (bands at 37 k-points) and 8 s (bands at 155 k-points) on 16 vCPUs (AMD EPYC).", "r²SCAN+SOC single point with band energies (23 atoms, 36 k-points, with a search for the band edges over many further k-points): 11 s on 16 vCPUs (AMD EPYC).", "Together these used 10 vCPU-minutes."]}}